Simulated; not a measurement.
{"step": "Si• + HF → Si–F + H", "site": "a dangling bond on Si, backed by two O and one Si", "place": "1.4 Å into the amorphous SiO₂ from interface 1, Si(111) under SiO₂", "stack": "SiO₂ on Si(111)", "series": ["a molecule that passivates one dangling bond and frees an H atom (at H147, a dangling bond on Si, backed by two O and one Si) in a stack of SiO₂ on Si(111), by the molecule"], "model": "The clean cell has 273 atoms and is 11.5 × 13.3 Å in the plane. It repeats 18 Å of Si and 12 Å of amorphous SiO₂, with no vacuum. In the plane the Si has r²SCAN's lattice constant (a = 5.444 Å). The film is one small, fully bonded network of about 2.3 g/cm³, which stands in for the glass. The channel's atoms with one, two and three bonds to O number 10, 1 and 0 at interface 1, and 10, 0 and 0 at interface 2. The cell is one of 48 networks that were annealed by switching bonds under a model of springs, with six H atoms on chosen sorts of site. The learned potential PET-MAD relaxed the lowest, and r²SCAN chose among eight for a low energy, a clean gap, a small field in the channel and a usual density. The cell was aged until 47 anneals and pushes with PET-MAD proposed nothing that r²SCAN put 0.01 eV lower. r²SCAN then relaxed its atoms and its period. A real interface has many local structures, and this is only one.", "method": "Plane-wave PAW DFT in our DFT code, with waves that fade out about a cutoff of 510 eV and end at 561, the one k-point (¼, ¼, ¼) and 0.01 eV of Gaussian smearing. A model of springs sketched routes for this step, with its possible partners and the sides from which they meet. A learned potential followed those, and proposed 2 routes. The meta-GGA r²SCAN took a single point at each one's top, and relaxed the ends of the lowest 1, with all atoms free in a fixed lattice. It ran a climbing-image nudged elastic band of five inner images on 1 of them. The screened hybrid HSE06 then relaxed that route's ends and band again. The values in the double range-separated hybrid HISS and the long-range corrected hybrid LC-ωPBE are single points on HSE06's structures. The values in r²SCAN+rVV10 and the GGA RPBE are single points on r²SCAN's structures. The periodic images of each stage's fitted dipole are removed by this study's own model of layered dielectrics. Every functional's start, top and end were solved with a search for lower electronic states. This is one step at one site of one model, and another mechanism can be lower. The energies have no vibrations, tunnelling or temperature.", "known_errors": "Against 10 measured activation energies of H₂'s reaction with dangling bonds and of the H's loss, with zero-point terms, HSE06 was 0.35 eV off on average (16% of their size). That missed our marks, but beat predicting no change between like cases. The others' mean misses were: HISS 0.36 eV (17%), r²SCAN 0.39 eV (18%). At the Si and Ge of a channel, its barriers counted from H₂ in the gas were on average 0.33 eV too low (21%), and its energies to free an H atom 0.48 eV too high (18%). Some of the measured barriers count from H₂ dissolved in the oxide, which could move that first error by 0.1 eV (6%) either way. Those are all in Si, SiGe, SiC or SiO₂, and no other material's, passivant's or step's energy was checked. In 162 cases drawn at random, a wider search from another seed found a top over 0.1 eV lower in r²SCAN for 11, by up to 1.05 eV (65% of its barrier). In 124 cases, VASP's r²SCAN barrier on the same structures differed by 0.01 eV on average (0.9%). A site alone was relaxed once from the clean stack's structure, with no search for lower forms. ", "notes": ["In HSE06 and r²SCAN the H that is given off ends bonded to O244, and not as a free atom.", "In HSE06, HISS, LC-ωPBE, r²SCAN, r²SCAN+rVV10 and RPBE the end has an electron in the stack's own bands, or on atoms further from the site. Its energy then may depend on this thin cell, so no barrier or reaction energy uses it."], "conventions": "The reaction energy is the end's less the start's. Each is this route's own local minimum, with the reactants or the products side by side, and their lowest form can lie well under it. Atoms keep their numbers in the clean stack, but for added ones and the site's own H, which follow those, and z runs across the layers. Each near atom is given in one periodic image, so a bond may cross the cell's edge. An IAO charge is an atom's charge in our DFT code's intrinsic atomic orbitals.", "bonds_in_HSE06": {"broken": ["F274–H275"], "formed": ["Si146–F274", "O244–H275"]}, "barrier_eV": {"HSE06": 0.16, "HISS": 0.24, "LC-ωPBE": 0.34, "r²SCAN": 0.11, "r²SCAN+rVV10": 0.11, "RPBE": 0.06}, "eV over the neutral dangling bond alone and HF in the gas": {"start": {"HSE06": -0.05, "HISS": -0.06, "LC-ωPBE": -0.01, "r²SCAN": -0.21, "r²SCAN+rVV10": -0.36, "RPBE": 0.16}, "top": {"HSE06": 0.11, "HISS": 0.18, "LC-ωPBE": 0.33, "r²SCAN": -0.1, "r²SCAN+rVV10": -0.25, "RPBE": 0.22}}, "eV over the neutral passivated site alone and a free H atom": {"start": {"HSE06": 0.54, "HISS": 0.68, "LC-ωPBE": 0.74, "r²SCAN": 0.47, "r²SCAN+rVV10": 0.39, "RPBE": 0.43}, "top": {"HSE06": 0.7, "HISS": 0.92, "LC-ωPBE": 1.09, "r²SCAN": 0.58, "r²SCAN+rVV10": 0.5, "RPBE": 0.49}}, "reaction_energy_between_the_separated_parts_eV": {"HSE06": -0.59, "HISS": -0.74, "LC-ωPBE": -0.76, "r²SCAN": -0.68, "r²SCAN+rVV10": -0.75, "RPBE": -0.27}, "agreement_of_the_functionals": {"spread_of_the_barrier": "0.28 eV, or 175% of HSE06's barrier"}, "paths": {"HSE06": {"distance_along_it_angstrom": [0.0, 0.5, 1.06, 1.9, 2.43, 2.91, 3.38], "uncorrected_energy_eV": [0.0, 0.01, 0.06, 0.16, -0.18, -1.0, -1.16], "lengths_angstrom": {"Si146–F274": [3.16, 3.05, 2.88, 2.42, 2.03, 1.66, 1.63], "O244–H275": [1.71, 1.76, 1.74, 1.61, 1.45, 1.01, 0.98], "F274–H275": [0.94, 0.93, 0.94, 0.96, 1.04, 1.53, 1.8]}}, "r²SCAN": {"distance_along_it_angstrom": [0.0, 0.83, 1.51, 2.13, 2.69, 3.17, 3.64], "uncorrected_energy_eV": [0.0, 0.03, 0.07, 0.12, -0.17, -0.97, -1.13], "lengths_angstrom": {"Si146–F274": [3.18, 2.99, 2.79, 2.46, 2.02, 1.66, 1.63], "O244–H275": [1.73, 1.78, 1.7, 1.61, 1.45, 1.02, 0.98], "F274–H275": [0.94, 0.94, 0.95, 0.96, 1.06, 1.54, 1.8]}}}, "hydrogen's_vibrations_in_r²SCAN": {"moving_atoms_with_all_others_held": ["H275"], "harmonic_modes_per_cm": {"start": [569, 681, 3540], "top": [765, 881, 3070], "end": [564, 1150, 3312]}, "note": "The top's unstable mode needs atoms that are held here, so it isn't among these, and the top's zero-point term keeps a mode too many.", "zero_point_energy_to_add_eV": {"barrier": {"H": -0.005, "D": -0.003}, "reverse_barrier": {"H": -0.019, "D": -0.014}, "reaction_energy": {"H": 0.015, "D": 0.01}}}, "rates": {"about": "Estimates as (kT/h) exp(−barrier/kT), with any zero-point term above, and with no entropy or tunnelling. They are for atoms that already lie as at that end, so the supply of a reactant isn't in them. A barrier under 0.15 eV has none, nor has a path with no top between its ends, or an end that is held or that lies over a dip. The isotope ratio is from the harmonic partition functions of the modes above. An error of 0.1 eV is a factor of 18 at 125 °C, and of 6 at 400 °C.", "forward at 125 °C": {"log10_per_second": {"HSE06": 11.0, "HISS": 9.9, "LC-ωPBE": 8.7}, "spread_in_decades": 2.3, "rate_over_that_with_D_for_every_moving_H": 1.1}, "forward at 400 °C": {"log10_per_second": {"HSE06": 12.0, "HISS": 11.4, "LC-ωPBE": 10.6}, "spread_in_decades": 1.4, "rate_over_that_with_D_for_every_moving_H": 1.1}}, "electrons_in_HSE06": {"gap of Si, eV": 1.13, "start": {"iao_charges": {"F274": -0.51, "H275": 0.46, "Si146": 1.01}, "hirshfeld_spins": {"Si146": 0.54, "Si135": 0.12}, "localised orbitals over the valence edge of Si": [{"eV": 0.27, "spin": "up", "filling": 1.0, "largest_shares": {"Si146": 0.42, "Si135": 0.15, "O199": 0.07}}]}, "top": {"iao_charges": {"F274": -0.48, "H275": 0.45, "Si146": 1.17}, "hirshfeld_spins": {"Si146": 0.27, "Si135": 0.09, "Si129": 0.05, "F274": 0.05}, "localised orbitals over the valence edge of Si": [{"eV": 1.14, "spin": "up", "filling": 1.0, "largest_shares": {"Si146": 0.23, "Si135": 0.1, "Si129": 0.06, "F274": 0.05}}]}, "end": {"iao_charges": {"F274": -0.55, "H275": 0.44, "Si146": 1.52}, "hirshfeld_spins": {"Si134": 0.02, "Si103": 0.02, "Si109": 0.02, "Si111": 0.02}}}, "ends_in_HSE06": {"start": [{"atom": "F274", "bonds_angstrom": {"H275": 0.936}}, {"atom": "H275", "bonds_angstrom": {"F274": 0.936}}, {"atom": "Si146", "bonds_angstrom": {"O256": 1.648, "O199": 1.66, "Si135": 2.361}, "bond_angles_degrees": [105.0, 111.1, 113.6]}], "end": [{"atom": "F274", "bonds_angstrom": {"Si146": 1.631}}, {"atom": "H275", "bonds_angstrom": {"O244": 0.981}}, {"atom": "Si146", "bonds_angstrom": {"O256": 1.622, "F274": 1.631, "O199": 1.632, "Si135": 2.321}, "bond_angles_degrees": [103.9, 106.7, 107.4, 109.9, 113.0, 115.2]}]}, "near_atoms_in_HSE06_angstrom": {"start": {"H275": [0.69, -0.07, -0.08], "F274": [1.16, 0.71, 0.16], "O244": [0.03, -1.33, -1.02], "Si181": [-0.34, -2.72, -0.22], "Si134": [0.28, -0.87, -2.64], "Si146": [-1.38, 2.55, -0.26], "O243": [-1.41, -2.41, 0.94], "O265": [1.17, -1.39, 2.35], "O199": [-2.85, 2.01, 0.28], "O229": [1.0, -3.26, 0.5], "O220": [-2.9, -0.12, 1.74], "O217": [-3.33, -0.37, -0.9], "Si178": [-3.55, 0.54, 0.43], "Si126": [-1.55, 0.4, -3.4], "O152": [-0.15, 2.51, 2.8], "Si123": [2.24, 0.42, -3.14], "O256": [-0.95, 4.02, 0.34], "O239": [3.82, 1.1, 0.9], "Si135": [-1.58, 2.62, -2.62], "O240": [-0.99, -3.86, -1.15], "O235": [2.63, 3.16, -0.87], "O250": [2.42, 2.15, 2.99], "H153": [-0.92, 2.92, 3.18], "Si179": [3.66, 1.21, 2.5], "Si174": [0.08, 5.28, 0.38]}, "top, those over 0.1 Å from the start": {"H275": [0.0, 0.0, 0.0], "F274": [-0.05, 0.78, 0.55], "Si146": [-1.4, 2.55, -0.39], "O199": [-2.73, 1.9, 0.29], "O220": [-2.99, -0.21, 1.76], "O152": [-0.12, 2.61, 2.85], "O256": [-0.86, 3.9, 0.34], "H153": [-0.88, 3.03, 3.25]}, "end, those over 0.1 Å from the start": {"H275": [-0.14, -0.43, -0.44], "F274": [-0.34, 1.31, -0.01], "O244": [-0.04, -1.24, -0.99], "Si134": [0.31, -0.82, -2.8], "Si146": [-1.42, 2.49, -0.34], "O220": [-2.97, -0.21, 1.74], "O256": [-0.86, 3.85, 0.33]}}, "run_times": ["r²SCAN relaxation in our DFT code (273 atoms): 68 s on 16 vCPUs (AMD EPYC).", "r²SCAN single point with a search for lower states in our DFT code, 6 runs (272 to 274 atoms): 159 to 553 s each on 16 vCPUs (AMD EPYC, Intel Xeon).", "sketches of the reaction's routes from a model of springs: 5 s on 2 vCPUs (AMD EPYC).", "searches for saddles and their ends with a learned potential, and not DFT (274 atoms): 162 s on one shared H100.", "r²SCAN single point in our DFT code, 2 runs (274 atoms): 150 to 154 s each on 16 vCPUs (Intel Xeon).", "r²SCAN relaxation of a reaction's end in our DFT code, 4 runs (272 to 274 atoms): 143 to 633 s each on 16 vCPUs (AMD EPYC, Intel Xeon).", "r²SCAN elastic band in our DFT code (274 atoms): 2,532 s on 32 vCPUs (AMD EPYC 9755).", "HSE06 relaxation in our DFT code (273 atoms): 340 s on 16 vCPUs (AMD EPYC).", "HSE06 single point with a search for lower states in our DFT code (273 atoms): 35 s on one H200.", "HSE06 relaxation of a reaction's end in our DFT code, 2 runs (274 atoms): 703 to 1,542 s each on 16 vCPUs (AMD EPYC, Intel Xeon 6975P-C).", "HSE06 elastic band in our DFT code (274 atoms): 7,915 s on 32 vCPUs (AMD EPYC).", "HSE06 single point with a search for lower states in our DFT code, 5 runs (272 to 274 atoms): 35 to 50 s each on one H100.", "HSE06 relaxation of a reaction's end in our DFT code (272 atoms): 24 s on one H200.", "HSE06 relaxation of a reaction's end in our DFT code (273 atoms): 15 s on one H100.", "HISS single point with a search for lower states in our DFT code, 5 runs (272 to 274 atoms): 52 to 90 s each on one H100.", "HISS single point with a search for lower states in our DFT code (273 atoms): 85 s on one H200.", "RPBE single point with a search for lower states in our DFT code, 6 runs (272 to 274 atoms): 81 to 247 s each on 16 vCPUs (AMD EPYC, AMD EPYC 9755).", "r²SCAN+rVV10 single point with a search for lower states in our DFT code, 6 runs (272 to 274 atoms): 128 to 379 s each on 16 vCPUs (AMD EPYC, Intel Xeon).", "LC-ωPBE single point with a search for lower states in our DFT code, 5 runs (272 to 274 atoms): 83 to 131 s each on one H100.", "LC-ωPBE single point with a search for lower states in our DFT code (273 atoms): 81 s on one H200.", "r²SCAN displacements of hydrogen in our DFT code, 3 runs (274 atoms): 385 to 915 s each on 16 vCPUs (AMD EPYC, Intel Xeon)."]}